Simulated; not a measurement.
{"formula": "BiScF6", "space_group": "R-3", "property": "infrared spectrum", "method": {"name": "r²SCAN, from the harmonic vibrations at Γ and the Born charges", "program": "dft", "known_error": "In our tests of r²SCAN on 200 measured infrared and Raman lines of 41 crystals, half of the frequencies were within 1.6% and nine in ten within 7%, soft ones worst, but no intensity was compared with a measurement."}, "notes": ["By symmetry, the optical modes are 3Ag + 3Eg, seen in Raman spectra alone; and 4Au + 4Eu, seen in infrared spectra alone.", "Only a few kinds of bond are examined in naming a mode's motion, so it may also stretch others.", "The lines are at their harmonic, transverse frequencies. Stability away from Γ wasn't calculated. Intensities are areas, averaged over directions and for a mole of the formula as it's written. A relative one has the largest as 100, and is null where symmetry forbids the line. Brackets give the direction of the field that is absorbed. Only the main shares of the kinetic energy are given.", "The values leave out spin–orbit coupling.", "The remaining notes are on the crystal's structure and ground state.", "Without spin–orbit coupling, the gap in r²SCAN of a compound of Pb, Bi or Po can be far wider than the real one, as it is in PbTe and Bi₂Te₃.", "With spin–orbit coupling a gap in r²SCAN is usually too narrow, so it needn't be nearer the real one than the gap without."], "values": {"infrared_active_lines": 8, "strongest_line_cm-1": 382, "its_intensity_km_per_mol": 1927, "total_intensity_km_per_mol": 4312, "highest_polar_longitudinal_frequency_cm-1": 591, "lines": [{"frequency_cm-1": 80, "symmetry": "Eg", "relative_intensity": null, "raman_active": true, "kinetic_energy": "F 100%", "motion": "turns ScF₆ groups"}, {"frequency_cm-1": 98, "symmetry": "Au (∥ c)", "relative_intensity": 1, "raman_active": false, "kinetic_energy": "F 80%, Bi 18%", "motion": "bends ScF₆ groups"}, {"frequency_cm-1": 100, "symmetry": "Eu (⊥ c)", "relative_intensity": 2, "raman_active": false, "kinetic_energy": "F 91%", "motion": "bends ScF₆ groups"}, {"frequency_cm-1": 139, "symmetry": "Eu (⊥ c)", "relative_intensity": 16, "raman_active": false, "kinetic_energy": "F 67%, Bi 22%"}, {"frequency_cm-1": 155, "symmetry": "Au (∥ c)", "relative_intensity": 14, "raman_active": false, "kinetic_energy": "F 86%", "motion": "bends ScF₆ groups"}, {"frequency_cm-1": 161, "symmetry": "Ag", "relative_intensity": null, "raman_active": true, "kinetic_energy": "F 100%", "motion": "turns ScF₆ groups"}, {"frequency_cm-1": 212, "symmetry": "Ag", "relative_intensity": null, "raman_active": true, "kinetic_energy": "F 100%", "motion": "bends ScF₆ groups"}, {"frequency_cm-1": 237, "symmetry": "Eg", "relative_intensity": null, "raman_active": true, "kinetic_energy": "F 100%", "motion": "bends ScF₆ groups"}, {"frequency_cm-1": 257, "symmetry": "Au (∥ c)", "relative_intensity": 11, "raman_active": false, "kinetic_energy": "F 61%, Sc 24%", "motion": "bends ScF₆ groups"}, {"frequency_cm-1": 262, "symmetry": "Eu (⊥ c)", "relative_intensity": 26, "raman_active": false, "kinetic_energy": "F 68%, Sc 20%", "motion": "bends ScF₆ groups"}, {"frequency_cm-1": 382, "symmetry": "Eu (⊥ c)", "relative_intensity": 100, "raman_active": false, "kinetic_energy": "Sc 56%, F 43%", "motion": "stretches Sc–F antisymmetrically"}, {"frequency_cm-1": 388, "symmetry": "Au (∥ c)", "relative_intensity": 54, "raman_active": false, "kinetic_energy": "Sc 57%, F 42%", "motion": "stretches Sc–F antisymmetrically"}, {"frequency_cm-1": 428, "symmetry": "Eg", "relative_intensity": null, "raman_active": true, "kinetic_energy": "F 100%", "motion": "stretches Sc–F antisymmetrically"}, {"frequency_cm-1": 576, "symmetry": "Ag", "relative_intensity": null, "raman_active": true, "kinetic_energy": "F 100%", "motion": "stretches Sc–F symmetrically"}]}, "structure": {"cell": {"a": 5.719, "c": 14.936}, "sites": [["Bi", "3a", 0, 0, 0], ["Sc", "3b", 0, 0, 0.5], ["F", "18f", 0.0215, 0.4123, 0.2451]], "relaxed_in": "r²SCAN", "starting_structure": "a calculated one from the Alexandria database"}, "ground_state": {"method": "r²SCAN", "program": "dft", "energy_above_hull_meV_per_atom": 60, "magnetic_order": "none"}, "notes_on_the_results": {"notes": ["The Born charges, as means over directions and each element's atoms, are 4.26 for Bi, 4.12 for Sc and −1.40 for F. A line's dipole needn't follow from the mean Born charges, since their principal values run from −2.96 to −0.58 for F."]}, "run_times": {"this_property": ["r²SCAN DFPT Γ-point phonons, permittivity and Born charges with their ground state (8 atoms, 4×4×4 k-mesh, further k-points of its own for the field's response): 18 s on 16 vCPUs (Intel Xeon)."]}}